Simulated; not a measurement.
{"formula": "BiSbS3", "space_group": "Pnma", "property": "vacancy", "of": {"defect": "Sb vacancy", "charge": 0}, "method": {"name": "r²SCAN+rVV10 supercell, relaxed in a fixed cell", "program": "dft", "known_error": "In 25 pure metals the vacancy's energy was 0.3 eV from the measured one on average and up to 1.1 eV off, and five vacancies other than O's in compounds with a gap were 0.2 to 1.1 eV too low; no alloy or metallic compound was checked, and of magnetic compounds only two oxides, whose O vacancies were 0.3 and 0.9 eV too high."}, "notes": ["It is in a supercell of 60 atoms that repeats every 11.1 Å.", "In the compound the chemical potential of Sb is at most its element's, and wherever it is lower, the vacancy costs less by as much.", "Only the neutral defect was calculated, though in a crystal with a gap a charged one may cost less.", "The values leave out spin–orbit coupling.", "The remaining notes are on the crystal's structure and ground state.", "Without spin–orbit coupling, the gap in r²SCAN+rVV10 of a compound of Pb, Bi or Po can be far wider than the real one, as it is in PbTe and Bi₂Te₃.", "With spin–orbit coupling a gap in r²SCAN+rVV10 is usually too narrow, so it needn't be nearer the real one than the gap without."], "structure": {"cell": {"a": 11.317, "b": 3.932, "c": 11.14}, "sites": [["Bi", "4c", 0.0083, 0.25, 0.1695], ["Sb", "4c", 0.3481, 0.25, 0.9595], ["S", "4c", 0.0501, 0.25, 0.624], ["S", "4c", 0.2069, 0.25, 0.3097], ["S", "4c", 0.3775, 0.25, 0.56]], "relaxed_in": "r²SCAN+rVV10", "starting_structure": "a calculated one from the Materials Project"}, "values": {"formation_energy_with_its_atom_put_in_its_element_eV": 2.64, "the_same_with_no_atom_moved_eV": 4.48, "element_as": "rhombohedral Sb (space group R-3m)", "change_of_net_moment_muB": 1.0}, "ground_state": {"method": "r²SCAN+rVV10", "program": "dft", "energy_above_hull_meV_per_atom": 2, "magnetic_order": "none"}, "notes_on_the_results": {"notes": ["Relaxing moves the nearest atoms: 5 S by between 1.40 Å inwards and 0.20 Å outwards. The distances that shorten by 0.4 Å or more, to under 3.6 Å, are 1 S–S from 3.59 to 2.02 Å, 1 S–S from 3.93 to 3.10 Å and 1 S–S from 3.93 to 3.25 Å.", "The crystal's gap in r²SCAN+rVV10 is 1.34 eV, and the vacancy leaves 1.0 empty states in it, about 0.9 eV above the valence band. Its filled levels lie up to about 0.2 eV above the valence band.", "A learned potential (PET-OMat) gave DFT its first guess. It also pushed the atoms around this vacancy to look for other minima, and the lowest that it reached in that way led DFT to the form that counts. Such a search can miss a still lower one. Seven further starting structures for DFT had a new bond between two of the vacancy's anions, or one anion moved into the empty site. Those gave no clearly lower form. Also relaxed: the same site from a starting structure with an anion in the empty site, 0.07 eV higher (its largest move is S's 2.11 Å, its shortest new contact is S–S at 2.03 Å and its highest filled level lies about 0.4 eV above the valence band); the same site from a starting structure with an anion in the empty site, 0.51 eV higher (its largest move is S's 2.50 Å, its shortest new contact is S–S at 2.07 Å and its highest filled level lies about 0.5 eV above the valence band); the same site from a starting structure with bonded anions, 0.61 eV higher (its largest move is S's 0.99 Å and its shortest new contact is S–S at 2.07 Å); the same site from a starting structure with bonded anions, 0.62 eV higher; the same site from its first guess, 1.32 eV higher; the same site from a starting structure with bonded anions, 1.41 eV higher."]}, "run_times": {"this_property": ["The learned potential PET-OMat, relaxations of a supercell with a vacancy (59 atoms, 1 defect position): 43 s on 16 vCPUs (AMD EPYC).", "r²SCAN+rVV10 relaxation in a fixed cell, 10 runs (4 k-points): from 25 s (60 atoms, 7 steps) to 80 s (59 atoms, spin-polarised, 11 steps) on 16 vCPUs (AMD EPYC), summing to 9.5 min.", "r²SCAN+rVV10 relaxation in a fixed cell, 7 runs (59 atoms, 4 k-points): from 73 s (8 steps) to 2.0 min (14 steps) on 4 vCPUs, summing to 12 min.", "r²SCAN+rVV10 relaxation in a fixed cell, 2 runs (59 atoms, 4 k-points): 6 s (13 steps) and 6 s (spin-polarised, 6 steps) on one H100 GPU.", "r²SCAN+rVV10 single point, 10 runs (59 atoms, spin-polarised): from 17 s (4 k-points) to 2.1 min (3×3×3 k-mesh) on 16 vCPUs, summing to 6.5 min.", "r²SCAN+rVV10 single point, 13 runs (59 atoms, 4 k-points, spin-polarised): 50 s to 5.0 min each on 4 vCPUs, summing to 25 min.", "r²SCAN+rVV10 single point, 4 runs (59 atoms, spin-polarised): from 4 s (4 k-points) to 7 s (3×3×3 k-mesh) on one H100 GPU, summing to 20 s.", "r²SCAN+rVV10 single point (20 atoms, 81 k-points): 21 s on 4 vCPUs (Intel Xeon 6975P-C).", "Together these used 6.9 vCPU-hours and 32 s of an H100.", "Its runs, timed or not, include those on the perfect crystal, but not any shared ones behind its element's energy."]}}